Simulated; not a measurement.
{"formula": "K2Li4BiSb", "space_group": "Pmm2", "property": "refractive index and optical absorption", "method": {"name": "r²SCAN+rVV10 by independent particles, moved to HSE06's gap, without excitons, local fields, phonons or spin–orbit coupling", "program": "dft", "known_error": "In our tests on 54 crystals with direct gaps over 1.2 eV, it missed the refractive index measured below the gap by 3% on average, while Abbe numbers were about a quarter too high, and absorption near the edge was often only half the measured."}, "notes": ["If p, d or f levels of Bi and Sb form a band edge, spin–orbit coupling mixes them, which can shrink the spread between polarisations.", "The onsets share the error of HSE06's gap. In our tests on 56 compounds of Tl, Pb or Bi, HSE06 without spin–orbit coupling missed the measured gap by 0.5 eV on average, and was usually too wide.", "The remaining notes are on the crystal's structure and ground state.", "Without spin–orbit coupling, the gap in r²SCAN+rVV10 of a compound of Pb, Bi or Po can be far wider than the real one, as it is in PbTe and Bi₂Te₃.", "With spin–orbit coupling a gap in r²SCAN+rVV10 is usually too narrow, so it needn't be nearer the real one than the gap without."], "caution": "Some of these results are doubtful; see the notes after them.", "structure": {"cell": {"a": 4.803, "b": 7.114, "c": 6.492}, "sites": [["K", "1a", 0, 0, 0], ["K", "1d", 0.5, 0.5, 0.2232], ["Li", "2g", 0, 0.1961, 0.5026], ["Li", "2h", 0.5, 0.298, 0.7111], ["Bi", "1b", 0, 0.5, 0.7911], ["Sb", "1c", 0.5, 0, 0.4322]], "relaxed_in": "r²SCAN+rVV10", "starting_structure": "a calculated one from the Open Quantum Materials Database"}, "values": {"refractive_index_at_long_wavelengths": 2.61, "electronic_permittivity": 6.82, "refractive_index_at_589_nm": 3.21, "refractive_index_at_589_nm_by_polarisation": {"along a": 3.03, "along b": 3.13, "along c": 3.45}, "birefringence_at_long_wavelengths": 0.015, "birefringence_at_589_nm": 0.427, "abbe_number": null, "onset_of_direct_absorption_at_1_per_μm_eV": 1.71, "onset_above_band_gap_eV": 0.56, "onset_of_direct_absorption_at_10_per_μm_eV": 2.44, "direct_absorption_at_589_nm_per_μm": 3.5, "efficiency_of_an_ideal_solar_cell_0.5_μm_thick_by_direct_absorption_percent": 23.1}, "ground_state": {"method": "r²SCAN+rVV10", "program": "dft", "energy_above_hull_meV_per_atom": 1, "magnetic_order": "none"}, "notes_on_the_results": {"notes": ["Every transition is moved up by 0.11 eV, which makes the least direct gap 1.15 eV, as in HSE06. That is also its band gap.", "The transition across r²SCAN+rVV10's least direct gap, at Γ, is allowed: its Kane energy 2|p|²/m is 1.17 eV, as a mean over polarisations (3.5 along a, 0.00 along b and 0.00 along c).", "Direct absorption that is under 1 per μm, but can still matter in a thick piece, begins at the least direct gap of 1.15 eV.", "Some polarisation reaches 1 per μm at 1.20 eV, and at 2.06 eV all of them do, a spread of 0.86 eV. By axis, it is first reached at 1.20 eV along a, 1.71 eV along b and 2.06 eV along c.", "Up to 8 eV, the mean ε₂, smoothed by 0.1 eV, has a peak of 13 at 3.7 eV.", "Light of 589 nm lies above the direct gap, so the index there is the real part of a complex one, which we haven't tested and which can change fast with the wavelength. The mean index rises by 0.6237 from 656 to 486 nm, for an Abbe number of 3.5, which doesn't count, since the crystal absorbs at or near those wavelengths.", "Sunlight (AM1.5G) offers 42.4 mA/cm² above the band gap of 1.15 eV, of which a film 500 nm thick on a mirror, with no reflection at its front, absorbs 29.6. With only the radiative loss of a perfect absorber with that gap, a film's efficiency would be 23.1%.", "Spin–orbit coupling, which is left out, narrows the least direct gap by 0.21 eV, and may move the onsets by as much. The absorption at 589 nm could then be much stronger."]}, "run_times": {"this_property": ["HSE06 single point with band energies (8 atoms, 72 k-points, bands at 2 k-points): 17 s on 16 vCPUs (Intel Xeon).", "r²SCAN+rVV10 single point with independent-particle optics (8 atoms, 72 k-points, 36-point k-mesh for the optics, 70 bands, k·p interpolation between the k-points): 32 s on 4 vCPUs (Intel Xeon).", "r²SCAN+rVV10 single point with independent-particle optics (8 atoms, 72 k-points, 1 k-point for the optics, 13 empty bands): 18 s on 4 vCPUs (Intel Xeon).", "Together these used 7.9 vCPU-minutes."]}}